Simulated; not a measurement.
{"property": "adsorption energy", "adsorbate": "Sn(iPr)(NMe2)3", "adsorbate_name": "tris(dimethylamido)(isopropyl)tin", "adsorbate_formula": "C9H25N3Sn", "surface": "α-cristobalite SiO₂(101) with 4.9 single silanols per nm²", "series": ["Adsorption of compounds of Sn on α-cristobalite SiO₂(101) with 4.9 single silanols per nm², changing the ligands", "Adsorption of Sn(iPr)(NMe2)3 on the metals, nitrides and oxides that meet in selective deposition, changing the surface"], "definition": "The energy of the slab with one adsorbate, less those of the relaxed clean slab and the free adsorbate, so that a negative one means binding. It has no zero-point, thermal or spin–orbit term.", "method": "Plane-wave PAW DFT, with a dipole correction and Gaussian smearing of 0.01 eV, extrapolated to none. r²SCAN+rVV10 relaxed the slabs at a cutoff of 570 eV with the Γ point. rev-vdW-DF2, RPBE-D3, HSE06-D3 and ωB97M-V are self-consistent single points on those structures, at 510 eV (570 for ωB97M-V). D3 is the dftd3 library's, with zero damping for RPBE and Becke–Johnson damping for HSE06. The free adsorbate is in a box, at Γ, relaxed from a conformer that the learned potential OrbMol chose. The DFT code's cutoffs are the middle of a smooth edge, and its single points have its search for lower electronic states. The slab's runs have no spin, and that with the adsorbate was tested for a magnetic state.", "slab": "The slab was cut from the bulk crystal, with two sheets of tetrahedra. Its lowest layers are held at the bulk's places, and their cut bonds are capped with H. Its top was annealed with the learned potential PET-MAD-S 1.6, and r²SCAN+rVV10 then chose among several forms. Its cell has 64 O, 32 Si and 16 H, and one adsorbate on one side, which is 0.61 per nm².", "search": "The learned potential PET-MAD with D3 and another learned potential proposed poses from 240 starts and 48 further moves. DFT took a few steps in 15 trials, and went on to relax 11. The search was for the whole molecule, and didn't look for its reactions, whose products may lie much lower. One of DFT's starts was a structure from a separate study on the same slab. Starts were put in contact, so a barrier may lie between the gas and a structure here.", "known_errors": "Against 14 measured energies of small molecules on hydroxylated silica, r²SCAN+rVV10 failed our check. It missed them by 0.51 eV on average (95% of their mean), mostly binding too strongly, and changes between like cases by 0.30 eV (326%). The other methods' errors in the energies were 83% in rev-vdW-DF2, 78% in RPBE-D3, 101% in HSE06-D3 and 93% in ωB97M-V. All but one of those cases set a powder against the best site of a small patch of glass, which has deep hollows and strained Si. They leave out additions across a Si–O bond, by a rule made after the first results. On quartz, the one crystal, r²SCAN+rVV10's error was 5%. None of those adsorbates had Sn. In 76 adsorptions of molecules on silicon and, less often, its oxide and nitride, mostly weak ones, the mean differences from our values corrected to CCSD(T) were 8% (0.05 eV) for r²SCAN+rVV10, 10% for rev-vdW-DF2, 12% for ωB97M-V, 15% for RPBE-D3 and 17% for HSE06-D3. In 70 random cases, two searches that were at least as thorough as this one differed by over 0.05 eV in five (by up to 1.2 eV, or about 50%), and in a sixth only one of them found a minimum with the molecule whole. So a lower structure is missed in a few per cent or more. In 25 cases, 1.3 to 2 times the area moved the energy by 0.02 eV on average (1%), and 0.19 at most. In 27 cases on nine crystalline faces, a slab half as thick again moved it by 0.01 eV on average (1%) and 0.08 at most, but on rutile TiO₂(110) the thickness moved it by up to 0.3 eV (12%).", "adsorption_energy_eV": {"r²SCAN+rVV10": -1.36, "rev-vdW-DF2": -1.28, "RPBE-D3": -1.26, "HSE06-D3": -1.36, "ωB97M-V": -1.25}, "agreement": "The 5 functionals agree on the sign. They span 0.11 eV, or 8% of r²SCAN+rVV10's value.", "lower_product_from_another_start": {"about": "So in r²SCAN+rVV10 the whole adsorbate is at best metastable. The barrier to this wasn't calculated and may be high, and other products may lie lower.", "binding": "It has become C9H27N3Sn (with H2 from the slab, bonded to the surface's O). Within the slab 2 O–H bonds opened.", "energy_from_the_same_zero_eV": {"r²SCAN+rVV10": -2.02, "rev-vdW-DF2": -1.83, "RPBE-D3": -1.79, "HSE06-D3": -1.88, "ωB97M-V": -1.94}}, "log10_of_the_desorption_rate_per_s": {"about": "Only an estimate, which takes the binding energy for the barrier. Its prefactor of 1e16 per second is assumed, and could be off by two or three powers of ten. Each 0.1 eV of error in the energy is about another, and r²SCAN+rVV10 mostly binds too strongly, so the true rate is probably higher, and may lie outside the range. A reaction may come first.", "150 °C": {"r²SCAN+rVV10": 0, "range_over_the_functionals": [0, 1]}, "300 °C": {"r²SCAN+rVV10": 4, "range_over_the_functionals": [4, 5]}}, "in_r²SCAN+rVV10": {"geometry": {"about": "A bond here is a distance within 0.4 Å of the sum of two covalent radii, or 0.3 Å with H.", "binding": "No atom of it is within bonding distance of the surface. It accepts 2 hydrogen bonds.", "hydrogen_bonds_ang": [{"surface O–H···N": 1.55}, {"surface O–H···N": 1.57}], "height_of_its_lowest_C_over_the_outermost_O_ang": 1.67, "its_most_changed_bonds_free_and_adsorbed_ang": {"Sn–N": [[2.043, 2.111], [2.043, 2.09], [2.029, 2.035]], "C–N": [[1.447, 1.467], [1.449, 1.466], [1.447, 1.463], [1.449, 1.462]]}, "largest_move_in_the_slab_but_for_H_ang": {"O": 0.35}, "shortest_distance_to_its_periodic_images_ang": 5.7}, "parts_of_the_energy_eV": {"straining_the_slab": 0.56, "straining_the_adsorbate": 0.27, "between_its_periodic_images_without_the_slab": -0.01, "joining_the_two_in_those_shapes": -2.18}, "rVV10's_term_within_the_whole_eV": -0.56, "bader_charges_e": {"net_on_the_adsorbate's_atoms": 0.2, "at_its_closest_bonds_before_and_after": {"surface H (which had bonds to 1 O)": [0.62, 0.63], "adsorbate N (which had bonds to 2 C and 1 Sn)": [-1.23, -1.22]}}, "dipole_of_the_free_adsorbate_debye": 1.33, "shift_of_the_vacuum_level_on_adsorption_eV": -0.85, "other_relaxed_structures": [{"binding": "No atom of it is within bonding distance of the surface. It accepts 1 hydrogen bond.", "energy_from_the_same_zero_eV": -1.13}], "structure": {"about": "In Å, from the slab's nearest atom, with z along the outward normal.", "cell_ang": [[12.857, 0.0, 0.0], [-2.052, 12.692, 0.0], [0.0, 0.0, 32.0]], "adsorbate": ["Sn -0.35 -2.40 1.78", "C -3.15 -3.63 1.12", "C -2.38 -2.32 1.05", "C -3.12 -1.19 1.76", "H -3.24 -4.01 2.14", "H -4.16 -3.48 0.73", "H -2.69 -4.42 0.51", "H -2.23 -2.05 0.00", "H -3.22 -1.38 2.83", "H -4.12 -1.09 1.34", "H -2.63 -0.22 1.63", "C -1.28 -3.06 4.62", "N -0.29 -2.37 3.82", "C 0.95 -2.17 4.53", "H -0.95 -4.05 4.95", "H -1.52 -2.48 5.52", "H -2.21 -3.19 4.06", "H 1.38 -3.11 4.91", "H 1.70 -1.71 3.88", "H 0.80 -1.51 5.39", "C 2.18 -4.07 1.78", "N 0.91 -3.94 1.07", "C 0.24 -5.24 1.00", "H 2.80 -4.81 1.27", "H 2.04 -4.41 2.82", "H 2.72 -3.12 1.79", "H -0.65 -5.18 0.38", "H -0.05 -5.63 1.99", "H 0.91 -5.97 0.54", "C 0.39 0.48 2.24", "N 0.62 -0.61 1.29", "C 2.02 -0.66 0.89", "H 0.62 1.43 1.76", "H 1.01 0.39 3.14", "H -0.66 0.50 2.56", "H 2.20 -1.49 0.21", "H 2.29 0.27 0.36", "H 2.70 -0.75 1.75"], "nearest_atoms_of_the_slab": ["H 0.00 0.00 0.00", "H 0.67 -3.40 -0.38", "O 3.78 -2.80 -0.79", "H 3.61 -3.75 -0.82", "H -2.41 0.33 -0.91", "O 0.16 -2.93 -1.15", "O -0.45 0.58 -0.74", "O -2.87 -1.86 -2.69", "O 2.54 -1.21 -2.55", "O -3.36 0.27 -1.15", "O 3.90 -6.07 -1.12", "O -4.04 -4.20 -2.12", "Si 3.88 -2.04 -2.22", "H 4.81 -6.04 -0.78", "O 1.37 2.14 -2.07", "O -5.61 -5.93 -0.78", "O -0.33 -7.38 -2.12", "O 0.83 -5.02 -2.65", "Si -3.65 -0.44 -2.59", "Si -0.01 -3.63 -2.58", "Si 0.06 1.17 -2.14", "Si -3.00 -3.41 -3.09", "O -1.54 -4.06 -2.92", "Si -5.31 -5.20 -2.21", "Si 0.71 -6.57 -3.07", "O 5.12 -1.01 -2.14", "O 2.19 -7.18 -2.84", "H -5.36 -6.86 -0.71"]}}, "orbital_levels_from_the_vacuum_eV": {"about": "A thin slab's edges differ from a thick crystal's, and may be those of either face. An empty level within 1.2 eV of the vacuum is left out.", "r²SCAN+rVV10": {"clean_slab_over_the_whole_zone": {"highest_filled": -8.31, "lowest_empty": -1.59}, "free_adsorbate": {"highest_filled": -4.55}, "with_the_adsorbate_on_the_mesh": {"highest_filled": -4.86, "shares_of_those_on_the_adsorbate": [0.98]}}, "HSE06": {"clean_slab_over_the_whole_zone": {"highest_filled": -9.17, "lowest_empty": -1.4}, "free_adsorbate": {"highest_filled": -5.23}, "with_the_adsorbate_on_the_mesh": {"highest_filled": -5.52, "shares_of_those_on_the_adsorbate": [0.98]}}}, "runs_below": "They are those on the slab with its adsorbate, and any that ran out of memory. The references' had like inputs, and are left out with their warnings. The first steps were stopped after six on purpose, which the DFT code can call a failure.", "run_times": ["run in the DFT code that needed more memory, 5 runs: 39 to 444 s each on 8 vCPUs (AMD EPYC, Intel Xeon).", "relaxations with a learned potential, and not DFT (150 atoms): 46 s on one shared H100.", "search for poses with the learned potential PET-MAD-S 1.6.0 and D3 (150 atoms): 2,326 s on 16 vCPUs (AMD EPYC).", "r²SCAN+rVV10 first steps from several poses in the DFT code, 4 runs (150 atoms): 388 to 708 s each on 8 vCPUs (AMD EPYC, Intel Xeon).", "r²SCAN+rVV10 relaxation, 11 runs (150 atoms): 222 to 1,199 s each on 8 vCPUs (AMD EPYC, Intel Xeon).", "r²SCAN+rVV10 single point, 3 runs (150 atoms): 73 to 153 s each on 16 vCPUs (AMD EPYC, Intel Xeon).", "rev-vdW-DF2 and RPBE single points, 2 runs (150 atoms): 45 to 64 s each on 8 vCPUs (AMD EPYC).", "HSE06 single point (150 atoms): 338 s on 8 vCPUs (AMD EPYC).", "ωB97M-V single point (150 atoms): 454 s on 16 vCPUs (AMD EPYC).", "HSE06 single point (150 atoms): 21 s on one H200.", "ωB97M-V single point (150 atoms): 32 s on one H200."]}